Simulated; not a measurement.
{"formula": "WMoTeSe2S", "space_group": "P3m1", "property": "plasma frequency and Fermi velocity", "method": {"name": "r²SCAN+rVV10", "program": "The DFT code and BoltzTraP2 26.3.1", "known_error": "In our tests on 28 metals, its plasma frequencies missed the measured ones by 13% in the median and were mostly too high, most of all in the magnets Fe and FeSn, at 1.7 and 2.6 times the measured."}, "notes": ["BoltzTraP2 interpolated the bands from 305 irreducible k-points. The sums over the Fermi surface are at 300 K, without spin–orbit coupling. The plasma frequency is Drude's, unscreened. All electrons are taken to have one mean free path λ, which isn't calculated. Correlations that make electrons heavier are left out."], "caution": "Some of these results are doubtful; see the notes after them.", "structure": {"cell": {"a": 3.324, "c": 26.468}, "sites": [["W", "1a", 0, 0, 0], ["W", "1b", "1/3", "2/3", 0.2622], ["Mo", "1a", 0, 0, 0.5145], ["Mo", "1b", "1/3", "2/3", 0.7528], ["Te", "1a", 0, 0, 0.1908], ["Te", "1a", 0, 0, 0.3337], ["Se", "1a", 0, 0, 0.6905], ["Se", "1a", 0, 0, 0.8152], ["Se", "1b", "1/3", "2/3", 0.0626], ["Se", "1b", "1/3", "2/3", 0.9374], ["S", "1b", "1/3", "2/3", 0.4575], ["S", "1b", "1/3", "2/3", 0.5716]], "relaxed_in": "r²SCAN+rVV10", "starting_structure": "a calculated one from the Alexandria database"}, "values": {"plasma_frequency_eV": 0.52, "rms_fermi_velocity_1e5_m_per_s": 1.83, "resistivity_times_mean_free_path_1e-16_ohm_m2": 366, "lowest_plasma_frequency_eV": 0.0, "highest_plasma_frequency_eV": 0.64, "resistivity_times_mean_free_path_along_best_axis_1e-16_ohm_m2": 244, "resistivity_times_mean_free_path_along_worst_axis_1e-16_ohm_m2": null}, "ground_state": {"method": "r²SCAN+rVV10", "program": "dft", "energy_above_hull_meV_per_atom": 80, "magnetic_order": "none"}, "notes_on_the_results": {"notes": ["The plasma frequency is 0.64 eV in the ab plane and 0.00 along c, with a root mean square of 0.52. On their own k-mesh, these sums have 0.066 states per eV and atom at the Fermi level.", "The resistivity times λ is 244 × 10⁻¹⁶ Ω m² in the ab plane and over 100000 along c, with a harmonic mean of 366. A product of over 999 isn't given as a value, since it is only rough, and the k-mesh's noise can make it far too low.", "A plasma frequency under 0.2 eV may be mostly the k-mesh's noise.", "In this method it has few carriers, whose number rests on a slight overlap of the bands, so these figures are only rough.", "The remaining notes are on the crystal's structure and ground state.", "Another structure of this formula, one from the Materials Project in space group P3m1 too but with its atoms arranged differently, lies 34 meV per atom below the crystal.", "The ground state's bands, in r²SCAN+rVV10, touch or overlap only slightly, and that functional can close a real gap."]}, "run_times": {"this_property": ["r²SCAN+rVV10 single point with band energies, 5 runs (12 atoms, 225 k-points): from 10 s (bands at 48 k-points) to 55 s (bands at 320 k-points) on 16 vCPUs, summing to 2.1 min.", "BoltzTraP2, band interpolation and Boltzmann transport, 3 runs (12 atoms, 5 bands): from 2 s (48 irreducible k-points) to 2 s (305 irreducible k-points) on 4 vCPUs (Intel Xeon), summing to 6 s.", "Together these used 35 vCPU-minutes."]}}